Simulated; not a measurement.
{"formula": "Mn2Ni9Pd", "space_group": "P4/mmm", "property": "magnetic moments under pressure", "method": {"name": "r²SCAN, from cells of slightly less and more volume with the shape and atoms relaxed, at 0 K", "program": "dft", "known_error": "In our tests of r²SCAN on three strongly magnetic metals, the net moment's fall with pressure was within 12% of the measured one in two of them, but three times too small in YFe₂, and in 29 crystals whose d ln m/d ln V was 1 or more, another meta-GGA found no magnetic order in half, and typically differed by a factor of two in the rest."}, "notes": ["The remaining notes are on the crystal's structure and ground state.", "r²SCAN can give a metal moments that are too large, or that the real one lacks, and can choose the wrong order."], "structure": {"cell": {"a": 3.568, "c": 10.734}, "sites": [["Mn", "2g", 0, 0, 0.3363], ["Ni", "1c", 0.5, 0.5, 0], ["Ni", "2e", 0, 0.5, 0.5], ["Ni", "2h", 0.5, 0.5, 0.3347], ["Ni", "4i", 0, 0.5, 0.1709], ["Pd", "1a", 0, 0, 0]], "relaxed_in": "r²SCAN", "starting_structure": "a calculated one from the Alexandria database"}, "values": {"log_moment_slope_with_log_volume": 0.47, "hydrostatic_bulk_modulus_GPa": 194}, "ground_state": {"method": "r²SCAN", "program": "dft", "energy_above_hull_meV_per_atom": 45, "magnetic_order": "ferromagnetic"}, "notes_on_the_results": {"notes": ["With 2% less and more volume (steps of 0.02 in ln V), and the shape and atoms relaxed, in the same magnetic order, the pressure changes by +4.08 and −3.69 GPa, which is a bulk modulus of 194 GPa. Each 1% of volume changes a by 0.33% and c by 0.33%.", "The integral of the spin density's size, which is 1.34 μB per atom, changes by −0.93% when squeezed and by +0.95% when stretched, so d ln m/d ln V is 0.47. The net moment changes by −0.099 and +0.105 μB per formula unit."]}, "run_times": {"this_property": ["r²SCAN relaxation in a fixed cell, 7 runs (12 atoms, 600 k-points, spin-polarised): from 22 s (1 step) to 37 s (3 steps) on 16 vCPUs (Intel Xeon), summing to 3.5 min."]}}